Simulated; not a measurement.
{"formula": "IrAs3", "space_group": "Im-3", "property": "Seebeck coefficient against doping and temperature", "of": {"carriers": "holes"}, "method": {"name": "Boltzmann equation at a constant relaxation time, on HSE06's bands with spin–orbit coupling, as our own script fitted them to its levels and r²SCAN's", "program": "The DFT code and BoltzTraP2 26.3.1", "known_error": "In our tests on 16 doped crystals with gaps under 1 eV in r²SCAN, it missed 66 measured coefficients by 20 μV/K in the median, and nine in ten by under 70."}, "notes": ["BoltzTraP2 interpolated the bands from 119 k-points that symmetry leaves distinct, and misses further points near the edges by about 2 meV.", "Each mass is that of one parabolic band with as many holes and the same conductivity or Seebeck coefficient. Those are of the holes alone, and count the undoped crystal's own among them.", "While one sign of carrier conducts, the coefficient depends on how the relaxation time changes with energy, and not on its length. The second set of values has scattering in proportion to the density of states, which in doped crystals missed measurements by more, nearly always falling short, and sometimes had the wrong sign.", "The highest power factor is sought among the dopings of 10¹⁷ to 10²¹ per cm³ that give the coefficient the carriers' own sign, and leave the Fermi level within 0.5 eV of the gap.", "Doping only moves the Fermi level in the static crystal's bands, which is crude at 10²¹ per cm³. Phonon drag and polarons are left out, and whether the crystal can be so doped or so heated isn't calculated."], "caution": "Some of these results are doubtful; see the notes after them.", "values": {"net_doping_per_cm3": [1e+18, 1e+19, 1e+20, 1e+21], "seebeck_coefficient_microvolt_per_K": {"300 K": [203, 68, 23, null], "600 K": [296, 129, 46, null], "900 K": [330, 178, 67, null]}, "seebeck_coefficient_with_scattering_by_density_of_states_microvolt_per_K": {"300 K": [149, 29, 1, null], "600 K": [231, 69, 4, null], "900 K": [273, 107, 9, null]}, "conductivity_over_relaxation_time_1e18_per_ohm_m_s": {"300 K": [0.26, 2.1, 12, null], "600 K": [0.22, 2.0, 12, null], "900 K": [0.23, 1.8, 12, null]}, "undoped_seebeck_coefficient_microvolt_per_K": {"600 K": 496, "900 K": 313}, "undoped_seebeck_coefficient_with_scattering_by_density_of_states_microvolt_per_K": {"600 K": 572, "900 K": 358}, "undoped_conductivity_over_relaxation_time_1e18_per_ohm_m_s": {"600 K": 0.0044, "900 K": 0.09}, "undoped_carriers_of_each_sign_per_cm3": {"600 K": 1.8e+16, "900 K": 4.1e+17}, "fermi_level_below_the_valence_band_top_eV": {"300 K": [0.02, 0.15, 0.49, null], "600 K": [-0.04, 0.13, 0.48, null], "900 K": [-0.11, 0.09, 0.46, null]}, "conductivity_mass_in_electron_masses": {"300 K": [0.11, 0.13, 0.23, null], "600 K": [0.13, 0.14, 0.23, null], "900 K": [0.14, 0.16, 0.24, null]}, "seebeck_mass_in_electron_masses": {"300 K": [0.098, 0.11, 0.16, null], "600 K": [0.11, 0.12, 0.16, null], "900 K": [0.12, 0.12, 0.17, null]}, "highest_power_factor_over_relaxation_time_1e10_W_per_m_K2_s": {"300 K": 1.2, "600 K": 3.3, "900 K": 6.1}, "doping_at_that_power_factor_per_cm3": {"300 K": 3e+18, "600 K": 1e+19, "900 K": 3e+19}, "seebeck_coefficient_at_that_power_factor_microvolt_per_K": {"300 K": 136, "600 K": 131, "900 K": 124}, "gap_of_these_bands_eV": 0.78}, "structure": {"cell": {"a": 8.514}, "sites": [["Ir", "8c", 0.25, 0.25, 0.25], ["As", "24g", 0, 0.1451, 0.3479]], "relaxed_in": "r²SCAN", "starting_structure": "a measured one from the Crystallography Open Database"}, "ground_state": {"method": "r²SCAN", "program": "dft", "energy_above_hull_meV_per_atom": 0, "magnetic_order": "none"}, "notes_on_the_results": {"notes": ["The bands are r²SCAN's, corrected by a fit to HSE06's own levels at 34 k-points. Near the edges the fit misses a point that is left out of it by about 8 meV, on average.", "The bands have a gap of 0.78 eV, against a gap of 0.42 eV in r²SCAN with spin–orbit coupling.", "Within 0.3 eV of their top, the valence bands have maxima at Γ (one valley). Near the conduction band's bottom the fit misses one of HSE06's own levels by 31 meV.", "The undoped crystal's own electrons and holes change the coefficient by 10 μV/K or more up to 10¹⁸ per cm³ at 900 K, and the second set's often at heavier doping and lower temperature too. Those values hang on the gap, and on giving electrons and holes the same relaxation time.", "The undoped values hang on the gap, and the coefficient above all on the assumption that electrons and holes have the same relaxation time. At 600 K they hold only for a perfect crystal, since a real one's defects can outnumber so few carriers. At 300 K the gap is too wide for the sums to give them.", "A null Seebeck coefficient at one doping is where the Fermi level would lie over 0.5 eV beyond the gap, which wasn't calculated.", "The remaining notes are on the crystal's structure and ground state.", "In r²SCAN, a gap as narrow as this crystal's is often half the real one, or less."]}, "run_times": {"this_property": ["r²SCAN+SOC single point with band energies, 7 runs (16 atoms, 4×4×4 k-mesh): from 13 s (bands at 4 k-points) to 40 s (bands at 33 k-points) on 16 vCPUs (AMD EPYC), summing to 2.9 min.", "Gaussian-process model of a hybrid's correction to the bands, 3 runs: 1 s each on 4 vCPUs (AMD EPYC), summing to 3 s.", "HSE06+SOC single point with band energies, 5 runs (16 atoms, 3×3×3 k-mesh, bands at 6 k-points, light settings): 1.9 to 6.3 min each on 32 vCPUs, summing to 14 min.", "BoltzTraP2, band interpolation and Boltzmann transport (16 atoms, 9 bands, 119 irreducible k-points): 6 s on 4 vCPUs (AMD EPYC).", "BoltzTraP2, band interpolation and search for valleys (16 atoms, 9 bands, 119 irreducible k-points): 4 s on 4 vCPUs (AMD EPYC).", "Together these used 8.4 vCPU-hours."]}}